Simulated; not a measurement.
{"formula": "Cs6AlSb3", "space_group": "P2_1/m", "property": "electric field gradients and quadrupole couplings", "method": {"name": "r²SCAN+rVV10", "program": "dft", "known_error": "In our tests on 74 crystals, 83 quadrupole couplings of various elements lay typically 10% from the measured ones, and within 25% four times in five, though small ones can be far off."}, "notes": ["The gradients are for atoms at rest. Vzz is the tensor's principal value of largest size. A coupling is the size of eQVzz/h, for the isotope's tabulated quadrupole moment Q (Stone, IAEA, INDC(NDS)-0833, 2021). A site's number counts its element's sites in the structure's order.", "Spin–orbit coupling is left out, which can move the gradients at and beside Sb. In our tests it moved some heavy elements' by next to nothing, and Bi's in Bi₂Se₃ by over half.", "The remaining notes are on the crystal's structure and ground state.", "Without spin–orbit coupling, a narrow gap in r²SCAN+rVV10 of a compound of Sb, Te, Hg or Tl can be too wide as well as too narrow."], "caution": "Some of these results are doubtful; see the notes after them.", "structure": {"cell": {"a": 10.8, "b": 6.486, "c": 12.664, "beta": 101.09}, "sites": [["Cs", "2e", 0.0429, 0.25, 0.0776], ["Cs", "2e", 0.0516, 0.25, 0.4462], ["Cs", "2e", 0.37, 0.25, 0.9823], ["Cs", "2e", 0.3821, 0.25, 0.3262], ["Cs", "2e", 0.3998, 0.25, 0.6348], ["Cs", "2e", 0.7414, 0.25, 0.215], ["Al", "2e", 0.826, 0.25, 0.7209], ["Sb", "2e", 0.0728, 0.25, 0.7678], ["Sb", "2e", 0.6902, 0.25, 0.8762], ["Sb", "2e", 0.7125, 0.25, 0.5182]], "relaxed_in": "r²SCAN+rVV10", "starting_structure": "a measured one from the Crystallography Open Database"}, "values": {"sites": {"Cs1": {"Vzz_1e21_V_per_m2": 3.06, "asymmetry": 0.51, "isotope": "133Cs", "quadrupole_coupling_size_MHz": 0.254, "highest_NQR_line_MHz": 0.053}, "Cs2": {"Vzz_1e21_V_per_m2": -1.98, "asymmetry": 0.4, "isotope": "133Cs", "quadrupole_coupling_size_MHz": 0.164, "highest_NQR_line_MHz": 0.035}, "Cs3": {"Vzz_1e21_V_per_m2": 3.75, "asymmetry": 0.38, "isotope": "133Cs", "quadrupole_coupling_size_MHz": 0.311, "highest_NQR_line_MHz": 0.066}, "Cs4": {"Vzz_1e21_V_per_m2": 11.0, "asymmetry": 0.75, "isotope": "133Cs", "quadrupole_coupling_size_MHz": 0.908, "highest_NQR_line_MHz": 0.183}, "Cs5": {"Vzz_1e21_V_per_m2": -6.65, "asymmetry": 0.15, "isotope": "133Cs", "quadrupole_coupling_size_MHz": 0.552, "highest_NQR_line_MHz": 0.118}, "Cs6": {"Vzz_1e21_V_per_m2": 9.99, "asymmetry": 0.42, "isotope": "133Cs", "quadrupole_coupling_size_MHz": 0.828, "highest_NQR_line_MHz": 0.174}, "Al": {"Vzz_1e21_V_per_m2": 4.4, "asymmetry": 0.13, "isotope": "27Al", "quadrupole_coupling_size_MHz": 15.6, "highest_NQR_line_MHz": 4.66}, "Sb1": {"Vzz_1e21_V_per_m2": -13.8, "asymmetry": 0.54, "Vzz_axis": "along c", "isotope": "121Sb", "quadrupole_coupling_size_MHz": 181, "highest_NQR_line_MHz": 51.6}, "Sb2": {"Vzz_1e21_V_per_m2": 11.0, "asymmetry": 0.88, "Vzz_axis": "towards a neighbouring Al", "isotope": "121Sb", "quadrupole_coupling_size_MHz": 144, "highest_NQR_line_MHz": 38.9}, "Sb3": {"Vzz_1e21_V_per_m2": -14.4, "asymmetry": 0.83, "Vzz_axis": "at 88° to its shortest bond (to Al)", "isotope": "121Sb", "quadrupole_coupling_size_MHz": 189, "highest_NQR_line_MHz": 51.4}}}, "ground_state": {"method": "r²SCAN+rVV10", "program": "dft", "energy_above_hull_meV_per_atom": 0, "magnetic_order": "none"}, "notes_on_the_results": {"notes": ["By Löwdin's projections, Sb1's p orbital along the axis of Vzz holds 1.39 electrons, and the two across it 1.22 each on average; Sb2's p orbital along the axis of Vzz holds 1.16 electrons, and the two across it 1.35 each on average; Sb3's p orbital along the axis of Vzz holds 1.39 electrons, and the two across it 1.22 each on average. These counts move charge from anions to cations, so they compare only between sites with like neighbours, and to about 0.03 electron. In our tests an imbalance of under 0.2 electron followed the gradient poorly.", "Where the asymmetry is near 1, Vzz's sign and axis say little."]}, "run_times": {"this_property": ["r²SCAN+rVV10 single point with electric field gradients (20 atoms, 50 k-points): 17 s on 16 vCPUs (AMD EPYC).", "r²SCAN+rVV10 single point (20 atoms, 50 k-points): 36 s on 16 vCPUs (AMD EPYC).", "Together these used 14 vCPU-minutes."]}}